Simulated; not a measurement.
{"formula": "BaLaNi4Si2", "space_group": "P-6m2", "property": "orbital make-up of the electronic states", "method": {"name": "r²SCAN, with Löwdin's projections of the states", "program": "our DFT code", "known_error": "In our tests on 61 crystals, our DFT code and VASP agreed within 0.05 eV on a centre and 1 point on a share nine times in ten, but another choice of orbitals often changes a share by 10 to 60% of itself, and typically moves a centre by 0.1 eV, or by 0.3 for an early metal's d and 0.7 for a metal's p."}, "notes": ["Our DFT code projects the states on free atoms' orbitals, made orthogonal by Löwdin's method, and our own script averages over energy, so counts and shares are approximate.", "A shell's centre is the mean energy of the middle 80% of its filled states, over all its element's atoms, and its marks are the means around their 10% and 90% points. Its count includes its share of the bonds, so a formally empty shell has one too.", "Energies are from the Fermi level, and states are counted down to −12 eV, or −17 for Ba 5p, La 5d and Si 3p. A shell may have gaps between its marks, so its centre is a mean and needn't be a level. Weight in a distant band can pull a mark far out, and the centre too.", "Densities of states are of both spins, and are converged to about 5%, except beside narrow peaks and in dips. Those at the Fermi level are averaged over about 0.1 eV, so beside a steep edge they take in its tail.", "The rest of the states lies in shells that aren't named, such as most elements' outer s, or in no orbital, as between the atoms. Most metals' empty p shells aren't projected on, so their neighbours' counts and shares take in part of that weight.", "The empty d shell of Ba is projected on for the shares, and not for the counts.", "The d shells of Ba and La are wide enough to take in part of the neighbours' states, so their weight in the filled states and at the Fermi level can be too high.", "The f shell of La is empty in the free atom, so its count is mixed in from other states, and its weight in the filled states and at the Fermi level depends much on the projection.", "These states are calculated without spin–orbit coupling, which would split Ba 5p."], "structure": {"cell": {"a": 4.027, "c": 10.591}, "sites": [["Ba", "1a", 0, 0, 0], ["La", "1d", "1/3", "2/3", 0.5], ["Ni", "2g", 0, 0, 0.3011], ["Ni", "2h", "1/3", "2/3", 0.2288], ["Si", "2i", "2/3", "1/3", 0.2643]], "relaxed_in": "r²SCAN", "starting_structure": "a calculated one from the Open Quantum Materials Database"}, "values": {"filled_shells": {"Ba 5p": {"electrons_per_atom": 6.0, "centre_eV": -13.87, "lower_mark_eV": -14.3, "upper_mark_eV": -13.4}, "La 5d": {"electrons_per_atom": 2.1, "centre_eV": -2.53, "lower_mark_eV": -6.8, "upper_mark_eV": -0.4}, "La 4f": {"electrons_per_atom": 0.2, "centre_eV": -1.83, "lower_mark_eV": -4.2, "upper_mark_eV": -0.3}, "Ni 3d": {"electrons_per_atom": 8.9, "centre_eV": -2.02, "lower_mark_eV": -3.6, "upper_mark_eV": -0.9}, "Si 3p": {"electrons_per_atom": 3.4, "centre_eV": -3.39, "lower_mark_eV": -5.5, "upper_mark_eV": -0.7}}, "states_at_the_fermi_level_per_eV_per_atom": 0.65, "mean_states_per_eV_per_atom_in_ranges_from_the_fermi_level": {"−1.5 to 0 eV": 1.27, "−0.3 to 0 eV": 0.73, "0 to 0.3 eV": 0.6, "0 to 1.5 eV": 0.67}, "shares_at_the_fermi_level_percent": {"Ni 3d": 44, "Si 3p": 16, "La 5d": 14, "Ba 5d": 11, "La 4f": 1, "the rest": 14}, "states_at_the_fermi_level_per_eV_per_atom_of_its_element": {"Ba 5d": 0.59, "La 5d": 0.72, "La 4f": 0.064, "Ni 3d": 0.57, "Si 3p": 0.42}}, "ground_state": {"method": "r²SCAN", "program": "our DFT code", "energy_above_hull_meV_per_atom": 29, "magnetic_order": "none"}, "notes_on_the_results": {"notes": ["Within 1.5 eV of the Fermi level the density of states, per eV and atom and averaged over about 0.1 eV, is highest (3.25) at −1.20 eV. It stays above half of that from −1.48 to −1.02 eV. Within 1.5 eV of the Fermi level it is lowest (0.53) at −0.70 eV."]}, "run_times": {"this_property": ["Our DFT code, r²SCAN single point with density of states, 2 runs (8 atoms, 400 k-points, 2,527-point k-mesh for the density of states): 2.5 to 2.6 min each on 4 vCPUs (AMD EPYC).", "Of these, the runs added for the analysis of the shells (methods run: r²SCAN) used 10 vCPU-minutes.", "Of these, the runs added for the analysis of the Fermi level (methods run: r²SCAN) used 10 vCPU-minutes.", "A calculation may also rest on runs that weren't added for it."]}}